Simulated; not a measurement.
{"formula": "RbK3Tl4Cl8", "space_group": "R-3m", "property": "spin–orbit splittings at the band edges", "method": {"name": "r²SCAN with spin–orbit coupling", "program": "dft", "known_error": "In our tests on 11 semiconductors with no atom heavier than tellurium, r²SCAN's split-off energies were typically 5% under the measured ones (in Carrier and Wei, arXiv:cond-mat/0403409), while its gaps are usually too narrow, and its spin splittings have had only one test against measurement (Sakano et al., arXiv:1205.3005)."}, "notes": ["The bands, and so the gap, were made self-consistent with spin–orbit coupling, with no atom moved.", "The crystal has an inversion, which with time reversal keeps every level twofold, so no band's spins are split.", "Coordinates of k are in the reciprocal axes of the conventional cell.", "The remaining notes are on the crystal's structure and ground state.", "Without spin–orbit coupling, the gap in r²SCAN+rVV10 of a halide of Tl or Pb is typically about 10% too narrow.", "With spin–orbit coupling a gap in r²SCAN+rVV10 is usually too narrow, so it needn't be nearer the real one than the gap without."], "values": {"r²SCAN_gap_without_the_coupling_eV": 3.95, "r²SCAN_gap_with_the_coupling_eV": 3.75, "valence_top_at": "zone-boundary point k = (0, 0, 1.5)", "conduction_bottom_at": "zone-boundary point k = (0, 0, 1.5)", "valence_spin_splitting_meV": 0, "valence_spin_splitting_coefficient_α_eV_Å": 0, "conduction_spin_splitting_meV": 0, "conduction_spin_splitting_coefficient_α_eV_Å": 0}, "structure": {"cell": {"a": 8.935, "c": 22.15}, "sites": [["Rb", "3a", 0, 0, 0], ["K", "9e", 0.5, 0, 0], ["Tl", "3b", 0, 0, 0.5], ["Tl", "9d", 0.5, 0, 0.5], ["Cl", "6c", 0, 0, 0.2534], ["Cl", "18h", 0.1636, 0.8364, 0.5853]], "relaxed_in": "r²SCAN+rVV10", "starting_structure": "a calculated one from the Alexandria database"}, "ground_state": {"method": "r²SCAN+rVV10", "program": "dft", "energy_above_hull_meV_per_atom": 24, "magnetic_order": "none"}, "notes_on_the_results": {"notes": ["Without the coupling, neither edge is a threefold level that lies clear of the other bands, so no split-off energy is given."]}, "run_times": {"this_property": ["r²SCAN single point, 2 runs (16 atoms): 11 s (25 k-points) and 25 s (108 k-points) on 4 vCPUs (Intel Xeon).", "r²SCAN single point with band energies (16 atoms, 25 k-points, bands at 37 k-points): 8 s on 16 vCPUs (Intel Xeon).", "r²SCAN single point with band energies (16 atoms, 25 k-points, bands at 12 k-points): 14 s on 4 vCPUs (Intel Xeon).", "r²SCAN+SOC single point with band energies (16 atoms, 25 k-points, with a search for the band edges over many further k-points): 24 s on 16 vCPUs (Intel Xeon).", "Together these used 12 vCPU-minutes."]}}